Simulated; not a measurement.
{"material": "amorphous Sn₆₅Ga₂₃Al₁₂ oxide", "family": "amorphous oxide semiconductors", "design": {"base": "Sn", "second": "Al", "second_percent": 12, "third": "Ga", "third_percent": 23, "fourth": null, "fourth_percent": 0}, "nominal_atomic_percent": {"Al": 4.25, "Ga": 8.14, "O": 64.6, "Sn": 23.01}, "method": "One cell of this glass, which learned potentials quenched from the melt and DFT then relaxed. One cell's values scatter about the glass's. Springs kept the hot anions from pairing. So fast a quench leaves more disorder than a real glass has, and the composition may really crystallise or unmix. VASP then calculated the cells in r²SCAN+rVV10 at one k-point, without spin. A cell counts as relaxed if no force is over 0.15 eV/Å. A learned potential proposes how the ions follow a strain or a field, and directions in which it slides are pinned. That can leave one cell's modulus a fifth too high. The moduli are Voigt's averages, an upper bound. Neighbours are counted within 1.32 times the cation's usual distance to its three nearest anions, and their means are over the cations. The mean bond length averages each kind of bond's median. The formation energy is from the elements' crystals and molecules, whose runs had their own cutoff and k-meshes, with no correction. The electrons' responses are plain r²SCAN's. ε∞ is from our DFT code, by perturbation theory on a 3×3×3 mesh, with the cells as VASP had relaxed them. The ions' part of κ is VASP's, with Born charges from a finite field at one k-point. The spectrum is VASP's, of independent electrons on a 3×3×3 mesh, with the empty bands raised by HSE06's shift. Tauc's line is fitted where α is 30,000 to 200,000 per cm, and no gap is given where it ends well below the cells' lowest transitions. The index is at 633 nm, from our DFT code's ε∞, with that spectrum's dispersion.", "check_against_measurements": {"summary": "Against measurements on dense films and bulk glasses of oxides and oxynitrides, this method's mean error, and its root-mean-square error in a change, were: density 1% low and 5% (45 cases); Young's modulus 18% low and 21% (29 cases); index 1% high and 3% (34 cases); dielectric constant κ 3% low and 37% (76 cases); Tauc gap 13% low and 23% (31 cases, and 1 with no value). Over amorphous materials of all sorts, they were 1% high and 2% for 50 bond lengths, and 1% high and 13% for 53 coordination numbers. No formation energy or thermal conductivity was compared. Those cases had ε∞ from VASP's finite field at one k-point, so the index and κ with our DFT code's ε∞ haven't been compared with measurements.", "properties": {"density": {"bar": "met", "least_change_taken_as_resolved": "12%"}, "Young's modulus": {"bar": "missed, with an error in a change of 21% (23% among films), against a bar of 11% and 64% for predicting no change", "least_change_taken_as_resolved": "26%"}, "refractive index": {"bar": "missed, with an error in a change of 4.1% among films, against a bar of 3.5% and 19% for predicting no change", "least_change_taken_as_resolved": "7%"}, "dielectric constant κ": {"bar": "missed, with an error in a change of 37% (45% among films), against a bar of 15% and 90% for predicting no change", "least_change_taken_as_resolved": "57%"}, "mean bond length": {"bar": "missed, with an error in a change of 2.7% among films, against a bar of 2% and 22% for predicting no change", "least_change_taken_as_resolved": "4%"}, "mean coordination number": {"bar": "missed, with an error in a change of 13% (15% among films), against a bar of 10% and 69% for predicting no change", "least_change_taken_as_resolved": "17%"}}}, "atoms_in_the_cell": {"Al": 4, "Ga": 8, "O": 64, "Sn": 23}, "density_g_per_cm3": 5.963, "youngs_modulus_gpa": 129.972, "mean_coordination": 5.571, "mean_bond_length_angstrom": 2.016, "formation_energy_ev_per_atom": -1.926, "static_dielectric_constant": 13.171, "refractive_index": 2.035, "bulk_modulus_gpa": 107.431, "shear_modulus_gpa": 50.052, "electronic_dielectric_constant": 3.979, "hse06_gap_between_levels_at_gamma_ev": 2.846, "failures": [], "structure_from_the_learned_potential": {"cubic_cell_side_angstrom": 10.742, "positions_angstrom": {"Al": [[4.948, 7.145, 3.088], [0.792, 9.066, 1.266], [4.159, 1.279, 9.655], [8.711, 2.694, 4.947]], "Ga": [[8.014, 5.264, 10.438], [9.106, 10.555, 2.615], [5.698, 7.37, 9.414], [6.896, 2.265, 0.15], [9.886, 5.119, 4.778], [9.852, 6.494, 2.112], [2.901, 8.443, 5.01], [8.92, 10.619, 10.322]], "O": [[7.813, 6.706, 6.985], [9.431, 6.8, 3.936], [4.651, 7.943, 4.736], [8.498, 4.118, 3.388], [2.11, 9.934, 2.194], [5.133, 5.463, 6.311], [1.798, 1.667, 5.629], [9.144, 1.538, 2.995], [6.837, 3.987, 0.754], [3.219, 10.29, 5.01], [8.242, 6.176, 1.347], [10.217, 9.117, 2.466], [9.054, 1.201, 6.053], [5.481, 3.879, 3.598], [10.713, 1.152, 8.615], [0.02, 3.788, 8.027], [3.281, 2.174, 8.177], [3.855, 4.772, 9.015], [2.553, 0.89, 10.449], [6.289, 5.715, 9.802], [10.619, 8.647, 8.845], [5.308, 5.855, 1.812], [1.379, 7.71, 4.242], [10.067, 8.647, 6.446], [6.494, 6.535, 3.956], [10.417, 3.255, 4.585], [10.498, 5.955, 6.413], [3.545, 1.671, 2.721], [4.302, 2.261, 5.302], [5.801, 0.59, 6.636], [5.856, 10.635, 3.768], [8.493, 4.224, 5.926], [3.314, 5.628, 4.009], [2.684, 4.581, 6.577], [6.35, 1.515, 1.767], [0.377, 10.483, 4.643], [4.774, 10.378, 0.317], [1.084, 2.009, 2.269], [8.393, 10.361, 8.57], [8.027, 10.04, 1.139], [6.886, 8.709, 9.39], [0.667, 7.193, 1.417], [7.118, 1.967, 4.706], [6.034, 1.353, 9.518], [1.947, 8.901, 10.545], [8.37, 3.91, 9.125], [9.062, 6.474, 9.148], [5.066, 7.587, 7.677], [1.352, 3.224, 10.19], [9.802, 3.934, 0.694], [10.617, 10.324, 0.215], [1.713, 10.414, 7.431], [4.211, 10.551, 8.453], [8.656, 1.665, 10.587], [1.745, 6.06, 8.545], [2.527, 7.769, 6.718], [0.271, 5.085, 2.911], [2.835, 4.641, 1.295], [5.495, 8.447, 1.94], [4.326, 2.825, 0.061], [7.102, 9.108, 6.586], [8.44, 9.678, 4.15], [3.299, 7.522, 2.334], [4.157, 7.203, 10.369]], "Sn": [[0.209, 0.744, 6.486], [4.609, 4.98, 0.141], [10.178, 3.17, 2.502], [3.66, 8.787, 0.82], [7.286, 0.047, 5.35], [2.014, 0.614, 3.679], [2.058, 3.859, 8.392], [5.421, 1.894, 3.584], [6.194, 7.19, 5.894], [1.237, 10.438, 9.408], [3.593, 6.213, 7.576], [3.523, 0.808, 6.664], [9.059, 5.072, 7.609], [10.088, 2.858, 9.724], [6.252, 10.4, 8.348], [2.561, 2.55, 1.006], [2.007, 6.06, 2.576], [8.617, 8.323, 8.059], [0.713, 7.412, 7.483], [6.928, 5.02, 2.623], [10.28, 8.584, 4.444], [4.089, 4.236, 5.132], [6.153, 10.256, 1.776]]}}, "structure_relaxed_by_dft": {"cubic_cell_side_angstrom": 10.717, "positions_angstrom": {"Al": [[4.952, 7.148, 3.074], [0.789, 9.033, 1.254], [4.157, 1.255, 9.642], [8.686, 2.703, 4.912]], "Ga": [[8.024, 5.246, 10.43], [9.098, 10.519, 2.587], [5.701, 7.355, 9.406], [6.875, 2.264, 0.144], [9.916, 5.107, 4.784], [9.831, 6.523, 2.115], [2.881, 8.415, 4.989], [8.906, 10.592, 10.278]], "O": [[7.791, 6.686, 6.979], [9.4, 6.773, 3.951], [4.636, 7.916, 4.721], [8.466, 4.072, 3.375], [2.098, 9.904, 2.188], [5.117, 5.455, 6.297], [1.786, 1.676, 5.613], [9.134, 1.53, 2.984], [6.807, 3.985, 0.762], [3.207, 10.265, 4.993], [8.217, 6.179, 1.36], [10.176, 9.04, 2.448], [9.023, 1.203, 6.025], [5.464, 3.882, 3.602], [10.675, 1.15, 8.598], [0.017, 3.774, 8.0], [3.264, 2.154, 8.164], [3.859, 4.745, 8.996], [2.549, 0.881, 10.435], [6.294, 5.696, 9.771], [10.586, 8.647, 8.854], [5.296, 5.846, 1.815], [1.355, 7.685, 4.23], [10.038, 8.64, 6.452], [6.498, 6.542, 3.946], [10.411, 3.243, 4.571], [10.494, 5.952, 6.423], [3.534, 1.663, 2.71], [4.279, 2.254, 5.293], [5.777, 0.585, 6.613], [5.823, 10.605, 3.763], [8.48, 4.225, 5.901], [3.272, 5.598, 4.003], [2.665, 4.577, 6.57], [6.337, 1.519, 1.77], [0.363, 10.456, 4.622], [4.765, 10.366, 0.309], [1.071, 2.011, 2.258], [8.375, 10.353, 8.515], [8.004, 10.008, 1.116], [6.892, 8.696, 9.379], [0.686, 7.169, 1.383], [7.095, 1.967, 4.688], [6.028, 1.343, 9.479], [1.947, 8.875, 10.507], [8.335, 3.887, 9.09], [9.063, 6.457, 9.133], [5.06, 7.583, 7.664], [1.339, 3.208, 10.177], [9.756, 3.951, 0.67], [10.598, 10.313, 0.235], [1.701, 10.382, 7.406], [4.194, 10.51, 8.434], [8.642, 1.665, 10.576], [1.744, 6.05, 8.567], [2.519, 7.748, 6.711], [0.267, 5.08, 2.89], [2.843, 4.621, 1.283], [5.496, 8.428, 1.917], [4.334, 2.8, 0.061], [7.084, 9.08, 6.56], [8.41, 9.652, 4.131], [3.299, 7.512, 2.338], [4.144, 7.18, 10.343]], "Sn": [[0.199, 0.749, 6.466], [4.634, 4.949, 0.14], [10.145, 3.175, 2.481], [3.652, 8.77, 0.813], [7.265, 0.053, 5.331], [1.998, 0.614, 3.664], [2.054, 3.845, 8.379], [5.402, 1.895, 3.577], [6.179, 7.179, 5.884], [1.237, 10.419, 9.387], [3.589, 6.201, 7.581], [3.51, 0.801, 6.644], [9.031, 5.062, 7.589], [10.056, 2.854, 9.693], [6.234, 10.37, 8.32], [2.563, 2.542, 1.005], [2.009, 6.039, 2.546], [8.598, 8.305, 8.04], [0.72, 7.403, 7.508], [6.915, 5.016, 2.632], [10.237, 8.56, 4.45], [4.065, 4.226, 5.129], [6.143, 10.239, 1.776]]}}, "run_times": ["r²SCAN response to a field in our DFT code, 4 runs (96 to 99 atoms): 25 to 32 s each on one H100."]}